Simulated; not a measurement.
{"formula": "RuP3O9", "space_group": "C2/c", "property": "lattice thermal conductivity", "of": {"temperature_K": 300}, "method": {"name": "harmonic phonons by finite displacements in r²SCAN", "program": "Our DFT code for the forces and phonopy 4.13 for the interpolation, with our own scripts for the force constants and sums", "known_error": "In our tests of r²SCAN, 11 of 136 crystals with a measured structure had an imaginary mode, and in 7 crystals whose lowest mode was at 20i to 73i cm⁻¹, VASP's lay within 9 cm⁻¹ of it."}, "notes": ["Wavevectors q are in the reciprocal axes of the conventional cell.", "The remaining notes are on the crystal's structure and ground state.", "A real form can lie above another if it is made at high pressure or temperature. DFT can also misrank two forms, as r²SCAN puts rutile above anatase, and hcp Co above bcc.", "r²SCAN can choose the wrong magnetic order, or give one to a crystal that really has none."], "caution": "Some of these results are doubtful; see the notes after them.", "structure": {"cell": {"a": 13.214, "b": 6.513, "c": 9.399, "beta": 126.77}, "sites": [["Ru", "4c", 0.25, 0.25, 0], ["P", "4e", 0, 0.4512, 0.25], ["P", "8f", 0.1141, 0.0947, 0.1809], ["O", "4a", 0, 0, 0], ["O", "8f", 0.0574, 0.3095, 0.1791], ["O", "8f", 0.0999, 0.4304, 0.9105], ["O", "8f", 0.1358, 0.0244, 0.8333], ["O", "8f", 0.2259, 0.1272, 0.1816]], "relaxed_in": "r²SCAN", "starting_structure": "a calculated one from the Materials Project"}, "values": {"conductivity_W_per_m_K": null}, "ground_state": {"method": "r²SCAN", "program": "our DFT code", "energy_above_hull_meV_per_atom": 16, "magnetic_order": "antiferromagnetic"}, "notes_on_the_results": {"notes": ["No conductivity was calculated, since the Boltzmann equation needs every phonon to be real.", "There are imaginary modes at 6 of the 6 wavevectors that were calculated. The lowest calculated mode is 86i cm⁻¹ at q = (1/2, 1/2, 1/2). It has 97% of its kinetic energy on O. O moves furthest. So the crystal would distort at 0 K, unless zero-point motion prevents it. Heat can make such a structure stable, which harmonic phonons can't show.", "The remaining notes are on the crystal's structure and ground state.", "The crystal lies 16 meV per atom above another structure of this formula, one from the Materials Project in space group P-1.", "Without a U, the gap in r²SCAN of a compound with moments on an open d shell can be several times too narrow.", "The ground state leaves out spin–orbit coupling, which is strong on Ru, and can change or remove the moments, and with them the order and any gap."]}, "run_times": {"this_property": ["Our DFT code, r²SCAN single point, 191 runs (spin-polarised): from 70 s (52 atoms, 96 k-points) to 6.9 min (104 atoms, 48 k-points) on 16 vCPUs, summing to 11 h.", "Our DFT code, PBEsol+U single point, 3 runs (52 atoms, spin-polarised): from 16 s (18 k-points) to 43 s (60 k-points) on 16 vCPUs (AMD EPYC), summing to 89 s.", "Our DFT code, PBEsol+U search for the lowest filling of the orbitals (52 atoms, 9 k-points, spin-polarised, light settings): 4.5 min on 4 vCPUs (AMD EPYC).", "Our DFT code, PBEsol+U relaxation (52 atoms, 18 k-points, spin-polarised, 6 steps): 34 s on 16 vCPUs (AMD EPYC).", "Our DFT code, PBEsol+U single point with band energies, 2 runs (52 atoms, 60 k-points, spin-polarised): 50 s (bands at 10 k-points) and 71 s (bands at 44 k-points) on 16 vCPUs.", "Our DFT code, PBEsol+U DFPT permittivity and Born charges with their ground state (52 atoms, 24 k-points, 32-point k-mesh for the field's response in a reduced basis, spin-polarised): 12 min on 16 vCPUs (AMD EPYC).", "phonopy, phonon spectrum and thermal properties from given force constants (26 atoms): 12 s on 4 vCPUs (AMD EPYC).", "phonopy, phonon density of states from given force constants (26 atoms): 5 s on 4 vCPUs (AMD EPYC).", "Together these used 187 vCPU-hours."]}}